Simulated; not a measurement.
{"formula": "Zr2TaRu", "space_group": "Imm2", "property": "plasma frequency and Fermi velocity", "method": {"name": "r²SCAN", "program": "The DFT code and BoltzTraP2 26.3.1", "known_error": "In our tests on 28 metals, its plasma frequencies missed the measured ones by 13% in the median and were mostly too high, most of all in the magnets Fe and FeSn, at 1.7 and 2.6 times the measured."}, "notes": ["BoltzTraP2 interpolated the bands from 1173 irreducible k-points. The sums over the Fermi surface are at 300 K, without spin–orbit coupling. The plasma frequency is Drude's, unscreened. All electrons are taken to have one mean free path λ, which isn't calculated. Correlations that make electrons heavier are left out."], "values": {"plasma_frequency_eV": 4.4, "rms_fermi_velocity_1e5_m_per_s": 4.21, "resistivity_times_mean_free_path_1e-16_ohm_m2": 11.5, "lowest_plasma_frequency_eV": 3.03, "highest_plasma_frequency_eV": 5.23, "resistivity_times_mean_free_path_along_best_axis_1e-16_ohm_m2": 8.2, "resistivity_times_mean_free_path_along_worst_axis_1e-16_ohm_m2": 21.2}, "structure": {"cell": {"a": 3.263, "b": 4.759, "c": 9.668}, "sites": [["Zr", "2a", 0, 0, 0], ["Zr", "2b", 0, 0.5, 0.231], ["Ta", "2a", 0, 0, 0.4628], ["Ru", "2b", 0, 0.5, 0.7399]], "relaxed_in": "r²SCAN", "starting_structure": "a calculated one from the Alexandria database"}, "ground_state": {"method": "r²SCAN", "program": "dft", "energy_above_hull_meV_per_atom": 114, "magnetic_order": "none"}, "notes_on_the_results": {"notes": ["The plasma frequency is 5.23 eV along a, 4.65 along b and 3.03 along c, with a root mean square of 4.40. On their own k-mesh, these sums have 0.79 states per eV and atom at the Fermi level.", "The resistivity times λ is 8.20 × 10⁻¹⁶ Ω m² along a, 10.8 along b and 21.2 along c, with a harmonic mean of 11.5."]}, "run_times": {"this_property": ["r²SCAN single point with band energies, 4 runs (4 atoms, 576 k-points): from 10 s (bands at 159 k-points) to 25 s (bands at 438 k-points) on 4 vCPUs (AMD EPYC), summing to 71 s.", "r²SCAN single point with band energies (4 atoms, 576 k-points, bands at 1,173 k-points): 24 s on 16 vCPUs (Intel Xeon).", "BoltzTraP2, band interpolation and Boltzmann transport, 3 runs (4 atoms, 4 bands): from 7 s (438 irreducible k-points) to 9 s (1,173 irreducible k-points) on 4 vCPUs (AMD EPYC), summing to 24 s.", "Together these used 13 vCPU-minutes."]}}